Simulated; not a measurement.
{"material": "amorphous SiO₂/largely crystalline HfO₂ with an oxide layer of 50% Mo and 50% Zr", "family": "dipole layers between amorphous silica and largely crystalline hafnia", "design": {"dopant": "Zr", "codopant": "Mo", "share": 50}, "added_cations_1e14_per_cm2": {"Mo": 3.63, "Zr": 3.63}, "method": "Learned potentials made this structure. NEP89 quenched the two films, and PET-MAD relaxed them, and then, with every mass set to 25 u, melted the middle of the stack at 5000 K, held it at 3200 K for 4.5 ps, cooled it to 1400 K in 9 ps and then to 100 K, and relaxed it. r²SCAN at 500 eV (PAW, Γ point, dipole correction) then relaxed it for up to 12 steps, towards 0.12 eV/Å. Atoms tagged 0 stayed where the potentials put them, and those tagged 2 moved as one body. The undoped stacks' and crystalline oxides' values were calculated beforehand in the DFT code, with the same PAW files. A threshold shift is the vacuum step of a blank, which is the same stack with a layer of HfO₂, less this stack's.", "check_against_measurements": "This method missed its check: for six elements, differences between mean shifts were 0.32 V off, where 0.25 was allowed and predicting no change gives 0.44. That supports a large change's direction, and not its size. The other quantities are unchecked. No measured shift was compared for Mo. No measured shift was compared for Zr.", "limits": "There is no silicon channel, gate metal or fixed charge, and the layer was put at the interface by hand. The potentials have no explicit long-range electrostatics. PET-MAD's energies favour large dipoles more than r²SCAN's do, so it probably exaggerates differences between layers. The slab's free faces can set its gap. The melt's height is fixed by an assumed volume for each oxide, which the added thickness mostly repeats.", "note": "This is one small glass. Its step scatters from glass to glass by 0.6 to 1.2 V, depending on the layer, so only the mean of many is a prediction. A state's shares are as the DFT code divides it among the atoms, and another division would give other shares.", "zero_of_the_shifts": "The blank only adds HfO₂ to HfO₂, which should shift nothing, yet its vacuum step lies 0.26 ± 0.05 V from that of the stack with no layer, for an unknown cause. So the zero of these shifts is unsure by about that much, and those from the blank were mostly more negative than the measured ones. This layer's mean shift is negative from the blank and positive from the stack with no layer, so the calculation doesn't show which way it moves a threshold.", "threshold_shift_of_all_cells_V": {"mean": -0.153, "standard_error": 0.071, "cells": 123, "mean_from_the_stack_with_no_layer": 0.115}, "r2SCAN": {"vacuum_step_hafnia_less_silica_eV": -1.731, "slab_gap_eV": 2.979, "highest_filled_state_shares": {"O": 0.96, "Si": 0.04, "Hf": 0.0, "Mo": 0.0, "Zr": 0.0}, "lowest_empty_state_shares": {"O": 0.39, "Si": 0.0, "Hf": 0.01, "Mo": 0.53, "Zr": 0.06}, "threshold_shift_V": -0.123, "largest_force_left_eV_per_angstrom": 0.051, "dopants": {"Mo": {"effective_coordination_number": 3.87, "oxygen_bond_angstrom": 1.765, "share_of_its_oxygens_on_Si": 0.0, "share_of_its_oxygens_on_Hf": 0.31}, "Zr": {"effective_coordination_number": 5.46, "oxygen_bond_angstrom": 2.086, "share_of_its_oxygens_on_Si": 0.2, "share_of_its_oxygens_on_Hf": 0.3}}, "Si_O_Si_bridges": 46, "oxygens_on_one_Si": 4, "O_O_bonds": 0}, "structure_from_the_learned_potentials": {"cell_angstrom": [10.5, 10.5, 30.0], "elements": "O O O O O O O O O O Si O O Si O Si O Si Si Si O O Si O Si Si O O O O O O O O O Si Si Si Si O O O O Si Si Si Si O O O O O O Si O Si Si Si O Si Si O O O Si O O O O O O O Hf O O Hf O O O Hf Hf O Hf O Hf Hf Hf Hf O Hf O O Hf O O O Hf Hf Hf O O O O O O O O O O O O Hf Hf O Hf Hf O O O Hf O O Hf O O O O O Hf O O O O O O Hf O O Hf O O O O Hf O O O O O Mo O O Zr O Zr O O O Zr O Zr O O O O Mo Mo Mo O O O O", "tags": "0000001010011001100101110011100000010111111100110101001010111010101111111112112222111122112121221122222111122212112212111111212121221221221122221111111111111111111111111111", "positions_angstrom": [[5.554, 1.892, 6.209], [6.562, 4.452, 5.701], [10.26, 9.547, 7.647], [0.335, 1.472, 8.765], [4.855, 10.169, 7.574], [3.696, 0.195, 5.233], [7.311, 4.786, 12.077], [0.95, 10.071, 5.32], [0.39, 8.861, 12.697], [6.982, 8.707, 7.675], [5.445, 3.518, 6.503], [4.491, 8.59, 17.234], [4.709, 1.082, 11.33], [2.313, 3.588, 6.137], [0.058, 5.784, 7.912], [3.322, 7.219, 9.303], [8.342, 7.828, 13.63], [0.138, 5.9, 6.298], [1.889, 1.726, 8.369], [5.111, 8.349, 11.333], [4.656, 7.613, 8.479], [2.71, 5.666, 9.233], [9.967, 7.878, 13.591], [8.164, 4.083, 9.68], [2.177, 0.62, 5.693], [10.296, 10.442, 8.975], [5.969, 7.114, 11.947], [2.13, 0.312, 11.943], [8.138, 2.335, 11.458], [8.821, 9.131, 5.616], [3.919, 3.954, 6.045], [5.776, 3.847, 8.093], [0.394, 7.495, 5.948], [2.238, 0.575, 7.301], [6.264, 9.827, 5.433], [5.68, 0.363, 12.436], [7.304, 8.705, 6.061], [3.13, 1.392, 11.219], [1.148, 6.29, 9.05], [10.188, 8.237, 15.19], [8.806, 0.239, 9.695], [6.043, 5.582, 9.929], [1.856, 7.765, 8.732], [3.287, 4.17, 12.609], [7.601, 5.665, 6.143], [6.919, 4.729, 8.897], [8.504, 0.786, 11.227], [5.014, 9.378, 12.563], [7.612, 5.646, 7.766], [1.983, 5.103, 12.406], [9.173, 5.46, 5.697], [9.911, 0.596, 12.023], [2.057, 3.175, 7.684], [10.387, 9.056, 6.104], [0.634, 9.704, 10.151], [5.102, 0.3, 6.089], [5.976, 5.556, 11.541], [5.566, 8.991, 8.439], [9.925, 4.25, 11.765], [0.673, 10.118, 11.729], [8.429, 3.887, 11.278], [7.103, 7.134, 5.606], [3.672, 7.753, 10.81], [1.957, 2.213, 5.271], [0.48, 5.478, 11.957], [1.336, 4.87, 5.787], [5.766, 9.167, 10.043], [10.453, 6.406, 13.155], [2.831, 2.808, 11.89], [0.441, 6.221, 10.5], [2.83, 1.52, 9.638], [7.204, 0.094, 11.906], [4.788, 2.994, 19.373], [1.499, 6.98, 21.001], [8.316, 6.962, 21.096], [1.354, 7.268, 23.235], [4.833, 7.02, 21.088], [8.221, 4.467, 20.618], [8.354, 5.902, 24.71], [10.104, 4.603, 24.339], [4.857, 2.019, 23.238], [4.857, 5.899, 24.707], [10.085, 5.523, 20.634], [8.388, 1.753, 21.09], [1.385, 3.017, 19.401], [8.388, 8.163, 19.367], [6.602, 9.852, 24.337], [6.607, 4.606, 24.338], [3.13, 1.393, 15.422], [6.609, 0.504, 20.637], [6.603, 8.379, 22.945], [1.387, 4.47, 20.895], [1.354, 2.017, 23.239], [10.064, 6.976, 19.259], [1.353, 8.708, 24.76], [8.352, 0.65, 24.714], [4.882, 8.292, 19.366], [10.048, 0.389, 20.638], [10.102, 9.853, 24.338], [3.105, 3.128, 22.953], [10.105, 3.129, 22.951], [8.351, 8.708, 24.757], [4.858, 3.459, 24.764], [3.311, 6.26, 16.072], [3.148, 1.648, 19.155], [4.841, 4.394, 20.954], [1.218, 9.754, 20.922], [4.851, 0.65, 24.709], [10.104, 8.379, 22.948], [3.104, 8.38, 22.947], [4.987, 9.766, 20.78], [8.354, 7.267, 23.232], [3.169, 5.554, 20.618], [8.496, 0.342, 16.808], [4.853, 7.267, 23.233], [3.106, 4.603, 24.34], [6.625, 1.942, 19.192], [1.355, 5.898, 24.708], [1.351, 1.752, 21.067], [6.522, 5.653, 20.613], [10.088, 9.482, 18.929], [6.549, 9.692, 18.699], [1.228, 8.307, 19.506], [3.74, 6.608, 18.839], [8.355, 3.46, 24.764], [8.479, 8.269, 17.232], [10.102, 5.85, 22.752], [4.678, 3.489, 16.987], [8.354, 2.016, 23.239], [4.851, 1.742, 21.092], [1.354, 3.457, 24.767], [3.097, 0.601, 22.753], [6.073, 4.623, 18.84], [3.104, 5.852, 22.753], [10.1, 0.601, 22.754], [3.095, 0.317, 20.655], [4.854, 8.707, 24.761], [6.602, 0.601, 22.753], [8.507, 2.962, 19.264], [8.272, 9.725, 20.686], [1.351, 0.648, 24.712], [6.606, 5.851, 22.75], [6.607, 3.13, 22.95], [3.103, 9.854, 24.338], [3.744, 3.824, 14.123], [3.042, 9.18, 19.377], [10.193, 4.19, 19.098], [2.71, 8.804, 15.031], [1.371, 8.029, 17.402], [6.838, 10.23, 16.895], [0.24, 0.622, 15.401], [4.603, 4.837, 11.946], [4.892, 5.429, 17.317], [1.296, 2.826, 17.191], [7.794, 7.322, 15.512], [6.609, 9.153, 15.537], [6.222, 6.261, 16.146], [5.579, 1.217, 13.785], [4.904, 2.564, 15.103], [6.617, 7.137, 19.154], [10.241, 9.488, 16.733], [6.758, 3.533, 14.878], [1.58, 0.02, 17.469], [8.296, 3.24, 17.265], [9.543, 2.99, 14.699], [1.606, 1.338, 16.299], [8.377, 3.832, 15.575], [2.986, 7.955, 16.456], [10.105, 1.691, 19.13], [3.088, 4.178, 19.069], [5.794, 1.057, 16.577], [8.858, 5.569, 15.569]]}, "structure_after_r2SCAN": {"cell_angstrom": [10.5, 10.5, 30.0], "elements": "O O O O O O O O O O Si O O Si O Si O Si Si Si O O Si O Si Si O O O O O O O O O Si Si Si Si O O O O Si Si Si Si O O O O O O Si O Si Si Si O Si Si O O O Si O O O O O O O Hf O O Hf O O O Hf Hf O Hf O Hf Hf Hf Hf O Hf O O Hf O O O Hf Hf Hf O O O O O O O O O O O O Hf Hf O Hf Hf O O O Hf O O Hf O O O O O Hf O O O O O O Hf O O Hf O O O O Hf O O O O O Mo O O Zr O Zr O O O Zr O Zr O O O O Mo Mo Mo O O O O", "tags": "0000001010011001100101110011100000010111111100110101001010111010101111111112112222111122112121221122222111122212112212111111212121221221221122221111111111111111111111111111", "positions_angstrom": [[5.554, 1.892, 6.209], [6.562, 4.452, 5.701], [10.26, 9.547, 7.647], [0.335, 1.472, 8.765], [4.855, 10.169, 7.574], [3.696, 0.195, 5.233], [7.361, 4.797, 12.073], [0.95, 10.071, 5.32], [0.517, 8.862, 12.67], [6.982, 8.707, 7.675], [5.445, 3.518, 6.503], [4.676, 8.753, 17.194], [4.769, 1.064, 11.269], [2.313, 3.588, 6.137], [0.058, 5.784, 7.912], [3.33, 7.208, 9.303], [8.458, 7.867, 13.581], [0.138, 5.9, 6.298], [1.889, 1.726, 8.369], [5.13, 8.34, 11.326], [4.656, 7.613, 8.479], [2.722, 5.656, 9.218], [10.083, 7.891, 13.549], [8.163, 4.07, 9.677], [2.177, 0.62, 5.693], [10.296, 10.442, 8.975], [6.009, 7.123, 11.949], [2.187, 0.322, 11.907], [8.189, 2.331, 11.476], [8.821, 9.131, 5.616], [3.919, 3.954, 6.045], [5.776, 3.847, 8.093], [0.394, 7.495, 5.948], [2.238, 0.575, 7.301], [6.264, 9.827, 5.433], [5.714, 0.356, 12.401], [7.304, 8.705, 6.061], [3.192, 1.396, 11.19], [1.167, 6.286, 9.034], [10.293, 8.249, 15.155], [8.819, 0.234, 9.704], [6.051, 5.578, 9.937], [1.867, 7.766, 8.738], [3.343, 4.164, 12.629], [7.601, 5.665, 6.143], [6.919, 4.729, 8.897], [8.543, 0.78, 11.235], [5.029, 9.382, 12.551], [7.612, 5.646, 7.766], [2.023, 5.065, 12.395], [9.173, 5.46, 5.697], [9.954, 0.572, 12.02], [2.057, 3.175, 7.684], [10.387, 9.056, 6.104], [0.663, 9.707, 10.13], [5.102, 0.3, 6.089], [6.018, 5.564, 11.548], [5.566, 8.991, 8.439], [9.962, 4.248, 11.745], [0.736, 10.128, 11.699], [8.462, 3.883, 11.266], [7.103, 7.134, 5.606], [3.692, 7.73, 10.815], [1.957, 2.213, 5.271], [0.531, 5.465, 11.934], [1.336, 4.87, 5.787], [5.782, 9.16, 10.042], [10.536, 6.408, 13.133], [2.938, 2.791, 11.915], [0.477, 6.218, 10.491], [2.848, 1.549, 9.628], [7.247, 0.084, 11.913], [4.953, 3.082, 19.311], [1.676, 7.093, 20.943], [8.481, 7.063, 21.043], [1.52, 7.371, 23.174], [4.99, 7.125, 21.028], [8.379, 4.573, 20.559], [8.52, 6.005, 24.65], [10.27, 4.706, 24.279], [5.023, 2.122, 23.178], [5.023, 6.002, 24.647], [10.243, 5.622, 20.575], [8.548, 1.862, 21.028], [1.544, 3.128, 19.334], [8.546, 8.264, 19.329], [6.768, 9.955, 24.276], [6.773, 4.709, 24.277], [3.281, 1.385, 15.465], [6.775, 0.603, 20.582], [6.769, 8.482, 22.885], [1.551, 4.58, 20.824], [1.519, 2.12, 23.179], [10.23, 7.079, 19.213], [1.519, 8.811, 24.7], [8.518, 0.753, 24.654], [5.057, 8.399, 19.311], [10.205, 0.497, 20.576], [10.268, 9.956, 24.278], [3.271, 3.232, 22.893], [10.27, 3.232, 22.891], [8.517, 8.812, 24.697], [5.024, 3.562, 24.704], [3.536, 6.387, 16.008], [3.312, 1.74, 19.094], [5.0, 4.496, 20.896], [1.374, 9.864, 20.861], [5.017, 0.753, 24.649], [10.27, 8.482, 22.887], [3.27, 8.483, 22.887], [5.156, 9.87, 20.722], [8.52, 7.37, 23.172], [3.336, 5.661, 20.552], [8.643, 0.392, 16.752], [5.019, 7.371, 23.173], [3.271, 4.706, 24.28], [6.786, 2.031, 19.132], [1.521, 6.001, 24.648], [1.512, 1.862, 21.001], [6.682, 5.748, 20.557], [10.229, 9.574, 18.878], [6.739, 9.773, 18.659], [1.387, 8.417, 19.454], [3.917, 6.71, 18.764], [8.521, 3.563, 24.704], [8.631, 8.33, 17.195], [10.268, 5.953, 22.692], [4.839, 3.533, 16.969], [8.52, 2.12, 23.179], [5.01, 1.842, 21.03], [1.52, 3.56, 24.707], [3.263, 0.704, 22.693], [6.247, 4.712, 18.794], [3.27, 5.955, 22.693], [10.266, 0.704, 22.694], [3.259, 0.417, 20.598], [5.02, 8.81, 24.7], [6.767, 0.704, 22.693], [8.661, 3.07, 19.201], [8.435, 9.827, 20.652], [1.517, 0.752, 24.652], [6.772, 5.954, 22.69], [6.773, 3.233, 22.89], [3.269, 9.958, 24.278], [3.775, 3.834, 14.158], [3.209, 9.275, 19.339], [10.346, 4.293, 19.043], [2.876, 8.905, 15.015], [1.54, 8.119, 17.349], [6.99, 10.268, 16.834], [0.405, 0.634, 15.374], [4.659, 4.85, 11.995], [5.041, 5.481, 17.269], [1.438, 2.92, 17.136], [7.956, 7.376, 15.47], [6.773, 9.191, 15.471], [6.402, 6.305, 16.135], [5.61, 1.244, 13.734], [5.007, 2.587, 15.076], [6.782, 7.232, 19.111], [10.377, 9.536, 16.679], [6.837, 3.585, 14.834], [1.673, 0.12, 17.503], [8.446, 3.308, 17.197], [9.609, 2.981, 14.625], [1.739, 1.399, 16.299], [8.475, 3.869, 15.497], [3.178, 8.062, 16.434], [10.25, 1.798, 19.069], [3.257, 4.282, 19.006], [5.944, 1.096, 16.519], [8.985, 5.593, 15.457]]}, "run_times": ["melt and quench of 2 cells with the learned potential PET-MAD, 64 runs (172 atoms): 2,144 to 6,633 s each on 4 vCPUs (AMD EPYC, Intel Xeon).", "r²SCAN relaxation, 127 runs (172 atoms): 118 to 975 s each on 16 vCPUs (AMD EPYC, Intel Xeon).", "HSE06 single point, 4 runs (172 atoms): 532 to 841 s each on 16 vCPUs (AMD EPYC)."]}